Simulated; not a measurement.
{"formula": "Ag2CdSiO4", "space_group": "I-4", "property": "electric field gradients and quadrupole couplings", "method": {"name": "r²SCAN", "program": "dft", "known_error": "In our tests on 74 crystals, 83 quadrupole couplings of various elements lay typically 10% from the measured ones, and within 25% four times in five, though small ones can be far off."}, "notes": ["The gradients are for atoms at rest. Vzz is the tensor's principal value of largest size. A coupling is the size of eQVzz/h, for the isotope's tabulated quadrupole moment Q (Stone, IAEA, INDC(NDS)-0833, 2021). A site's number counts its element's sites in the structure's order.", "The remaining notes are on the crystal's structure and ground state.", "r²SCAN puts Cu's and Ag's filled d levels too high, so such a compound's gap is typically 0.8 to 1.5 eV too narrow, and can close."], "values": {"sites": {"Ag1": {"Vzz_1e21_V_per_m2": 19.0, "asymmetry": 0.0}, "Ag2": {"Vzz_1e21_V_per_m2": -7.14, "asymmetry": 0.0}, "Cd": {"Vzz_1e21_V_per_m2": 19.5, "asymmetry": 0.0}, "Si": {"Vzz_1e21_V_per_m2": -0.122, "asymmetry": 0.0}, "O": {"Vzz_1e21_V_per_m2": -3.58, "asymmetry": 0.77, "Vzz_axis": "at 86° to its shortest bond (to Si)", "isotope": "17O", "quadrupole_coupling_size_MHz": 2.21, "highest_NQR_line_MHz": 0.608}}}, "structure": {"cell": {"a": 5.837, "c": 6.243}, "sites": [["Ag", "2a", 0, 0, 0], ["Ag", "2c", 0, 0.5, 0.25], ["Cd", "2b", 0, 0, 0.5], ["Si", "2d", 0, 0.5, 0.75], ["O", "8g", 0.1512, 0.3277, 0.5978]], "relaxed_in": "r²SCAN", "starting_structure": "a calculated one from the Alexandria database"}, "ground_state": {"method": "r²SCAN", "program": "dft", "energy_above_hull_meV_per_atom": 73, "magnetic_order": "none"}, "notes_on_the_results": {"notes": ["By Löwdin's projections, O's p orbital along the axis of Vzz holds 1.80 electrons, and the two across it 1.71 each on average. These counts move charge from anions to cations, so they compare only between sites with like neighbours, and to about 0.03 electron. In our tests an imbalance of under 0.2 electron followed the gradient poorly."]}, "run_times": {"this_property": ["r²SCAN single point with electric field gradients (8 atoms, 7×7×7 k-mesh): 9 s on 4 vCPUs (AMD EPYC).", "r²SCAN single point (8 atoms, 7×7×7 k-mesh): 10 s on 4 vCPUs (AMD EPYC).", "Together these used 76 vCPU-seconds."]}}